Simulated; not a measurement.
{"formula": "CsPdCl3", "space_group": "Ibam", "property": "lattice thermal conductivity", "of": {"temperature_K": 600}, "method": {"name": "the phonons' Boltzmann equation with three-phonon, four-phonon and isotope scattering, and wave-like tunnelling between branches, on forces from r²SCAN+rVV10", "program": "The DFT code, phono3py 4.13 and FourPhonon 1.3, with our own scripts for the force constants", "known_error": "In our tests near 300 K, some in PBEsol, crystals that were too anharmonic for this method or had imaginary modes came out at 0.3 to 4 times the measured value."}, "notes": ["The crystal is taken as perfectly ordered, and any mixing of its elements on one kind of site, as in a solid solution, would usually lower the conductivity, and greatly if their masses differ widely.", "An element's sites are numbered in the order in which the structure lists them.", "Wavevectors q are in the reciprocal axes of the conventional cell.", "The remaining notes are on the crystal's structure and ground state.", "In our tests on compounds of Rh, Ir, Pd, Pt or Au with oxygen or a halogen, the gap in r²SCAN+rVV10 was typically 30 to 50% narrower than HSE06's, which may itself be too wide."], "caution": "Some of these results are doubtful; see the notes after them.", "values": {"conductivity_W_per_m_K": null}, "structure": {"cell": {"a": 10.597, "b": 13.689, "c": 8.204}, "sites": [["Cs", "8g", 0, 0.1767, 0.25], ["Pd", "8j", 0.1462, 0.4487, 0], ["Cl", "8j", 0.062, 0.6064, 0], ["Cl", "8j", 0.1522, 0.0065, 0], ["Cl", "8j", 0.2215, 0.292, 0]], "relaxed_in": "r²SCAN+rVV10", "starting_structure": "a calculated one from the Materials Project"}, "ground_state": {"method": "r²SCAN+rVV10", "program": "dft", "energy_above_hull_meV_per_atom": 48, "magnetic_order": "none"}, "notes_on_the_results": {"notes": ["The conductivity isn't settled, since in displacements as large as thermal motion's at 600 K the cubic forces are 30.2% of the harmonic ones, and we trust force constants of the lattice at rest only up to 30%. The fitted force constants give no imaginary phonon.", "Its phonons' widths are on average 29.9% of their frequencies, counting none as over 100%, where we trust this perturbation theory only up to 8%. Without four-phonon scattering, whose calculated rates are unsure once they are so high, the mean width would be 12.0%. The solution itself came to 0.26 W/(m K), as a mean over directions. That and the figures below may be far off, and count as no values. In our tests, crystals that were too anharmonic mostly came out at 0.4 to 0.9 times their measured conductivities, but CuI at 4 times. The force constants were fitted to the forces in 70 randomly displaced supercells, with Born charges found by perturbation theory with r²SCAN.", "By direction, the solution came to 0.37 W/(m K) along a, 0.32 along b and 0.08 along c.", "The heat capacity is 1.37 MJ/(m³ K). In displacements as large as classical thermal motion's, the cubic forces are 30% of the harmonic ones. The strongest bonds set that figure, which says little of a loosely held atom. Over all the modes, most of which carry little heat, the phonons' widths are on average 29.9% of their frequencies, and would be 12.0% without four-phonon scattering. Four-phonon collisions make 49% of the scattering of those that carry the heat.", "Half of the heat is carried by phonons below 28 cm⁻¹, and nine tenths below 71, in a spectrum that reaches 355 and whose widest gap runs from 187 to 267. Half is carried by free paths of over 0.86 nm, in modes that hold 0.94% of the heat capacity. Half is carried by phonons that are faster than 1.1 km/s, and half by those that live longer than 0.64 ps. These medians follow whichever modes still carry the heat, so more scattering can raise them. Those figures are of the mean over directions. In the worst one, half of the heat is carried by modes that hold 0.31% of the heat capacity, and the carriers' velocities have a median component that way of 0.83 km/s, and their lifetimes a median of 0.98 ps. In the best, those are 0.86%, 1.0 km/s and 0.54 ps.", "By frequency, in steps of 20 cm⁻¹ from zero, the shares of the heat are 31, 37, 17, 7, 2 and 1%, with 5% above 120. By branch, counted from the lowest at each wavevector, the first 6 carry 15, 12, 14, 11, 5 and 4%, and the other 54 together 39%.", "These are the 8 modes with the largest shares of the heat on this mesh of 350 wavevectors, each with its number of equivalent wavevectors, its frequency, speed and lifetime, and their joint share: branch 2 at q = (0, 1/5, 0), ×2, 10 cm⁻¹, 2.0 km/s, 9.7 ps, 5.0%; branch 4 at q = (1/5, 0, 1/7), ×4, 24 cm⁻¹, 3.1 km/s, 1.3 ps, 3.5%; branch 4 at q = (1/5, 0, 0), ×2, 24 cm⁻¹, 3.5 km/s, 1.5 ps, 3.3%; branch 1 at q = (0, 1/5, 1/7), ×4, 10 cm⁻¹, 1.2 km/s, 8.6 ps, 3.0%; branch 3 at q = (0, 1/5, 1/7), ×4, 17 cm⁻¹, 2.5 km/s, 1.7 ps, 2.8%; branch 7 at q = (1/5, 2/5, 1/7), ×8, 38 cm⁻¹, 2.4 km/s, 0.86 ps, 2.0%; branch 2 at q = (0, 0, 1/7), ×2, 6 cm⁻¹, 1.0 km/s, 11 ps, 1.9%; branch 2 at q = (1/5, 0, 1/7), ×4, 13 cm⁻¹, 1.9 km/s, 1.9 ps, 1.8%. The modes nearest Γ also stand for the longer waves that the mesh misses, so their shares, and those of the lowest frequencies, depend on the mesh. The four-phonon rates are sampled at random, so the lifetime and share of a mode that is scattered mostly that way can be far off.", "It would be 32% higher without four-phonon scattering, the same with one isotope of each element, and the same by relaxation times, which treat every collision as resisting the flow. Tunnelling between modes gives 82% of it, or 0.21 W/(m K), which is left out of the shares of the heat above. Our own correction for the longest sound waves, which phono3py's mesh samples poorly, gives 2% of the conductivity. In grains of 100 nm, whose walls scatter every phonon, it is 0.26 W/(m K), or 100% as much. That includes 0.21 W/(m K) of tunnelling, which was calculated again with the walls' scattering added to the modes' widths. Of the heat in those grains, tunnelling aside, half is carried below 29 cm⁻¹ and nine tenths below 72, and the lowest three branches carry 40%. With tunnelling, the conductivity within such a grain is 0.37 W/(m K) along a, 0.32 along b and 0.08 along c. Tunnelling isn't calculated again for the mean values without four-phonon scattering and with one isotope of each element, but is held at 0.21 W/(m K).", "By the fitted force constants, the lowest optical mode at Γ is 15 cm⁻¹, moving the atoms mostly along c, with 45% of its kinetic energy on Pd, 36% on Cl (30% on Cl1) and 19% on Cs; and the lowest mode of the waves that double the cell, at q = (1/2, 1/2, 0), is 18 cm⁻¹, moving the atoms mostly along c, with 41% of its kinetic energy on Pd, 39% on Cl (36% on Cl1) and 20% on Cs. Under 40 cm⁻¹ the fit can be off by tens of cm⁻¹, and can hide a weak instability. A mode can be low because its atoms are heavy, so these shares needn't show which atom is held most loosely.", "At 600 K its phonons are strongly damped. Heat then also shifts their frequencies, which is left out, and can change the value by a third or more.", "A separate calculation of its harmonic spectrum, by frozen waves, found no imaginary mode at its own wavevectors.", "The remaining notes are on the crystal's structure and ground state.", "The crystal lies 48 meV per atom above another structure of this formula, one from the Materials Project in space group Pm-3m."]}, "run_times": {"this_property": ["Drawing of randomly displaced supercells: 2 s on 4 vCPUs (AMD EPYC).", "r²SCAN+rVV10 single point, 74 runs: from 10 s (60 atoms, 4 k-points) to 51 s (100 atoms, 9 k-points) on 16 vCPUs, summing to 27 min.", "r²SCAN DFPT permittivity and Born charges with their ground state (20 atoms, 32 k-points, further k-points of its own for the field's response): 30 s on 16 vCPUs (AMD EPYC).", "phono3py and FourPhonon, phonon Boltzmann transport with three-phonon scattering and randomly sampled four-phonon processes, after a fit of force constants to given forces (20 atoms, 350 three-phonon q-points): 5.5 min on 16 vCPUs (AMD EPYC).", "Together these used 8.9 vCPU-hours."]}}